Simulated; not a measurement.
{"formula": "CaAc2NpO6", "space_group": "P2_1/c", "property": "Mössbauer parameters", "of": {"nucleus": "237Np"}, "method": {"name": "r²SCAN", "program": "dft", "known_error": "In our tests its isomer shifts missed 6 measured ones by 6 mm/s on average, of a range of 92."}, "notes": ["The parameters are for atoms at rest. They are calculated with harder PAW data than usual. Velocities are for the γ ray of 59.54 keV. They are calculated without the U, on the structure and in the magnetic order that r²SCAN+U gave. The coupling is eQVzz, for the ground level's tabulated quadrupole moment Q of +3886 mb (Stone, IAEA, INDC(NDS)-0833, 2021).", "The isomer shift is against NpAl₂, from the density at the nucleus by a straight line that is fitted to the measured shifts of 6 sites. So few sites, of which only one is in a metal, make the known error itself unsure. The one of Np(VI) was missed by 16 mm/s when it was left out of the fit. We haven't compared this nucleus's calculated couplings with measured ones.", "Spin–orbit coupling is left out, which can move the gradients at and beside Np. In our tests it moved some heavy elements' by next to nothing, and Bi's in Bi₂Se₃ by over half.", "The gradients are those of the magnetic state, whose order, uneven filling of the orbitals or slight distortion can give a site a gradient or an asymmetry that the structure's symmetry forbids.", "The remaining notes are on the crystal's structure and ground state.", "The ground state's moments on neptunium are the spins alone, without the orbital moments that spin–orbit coupling brings. The real moments on neptunium, and their order, may be quite different, or they may vanish.", "With spin–orbit coupling a gap in r²SCAN+U is usually too narrow, so it needn't be nearer the real one than the gap without.", "r²SCAN+U can choose the wrong magnetic order, or give one to a crystal that really has none."], "caution": "The crystal's structure or ground state is in some doubt; see the notes after the results.", "structure": {"cell": {"a": 6.05, "b": 6.23, "c": 10.571, "beta": 124.45}, "sites": [["Ca", "2a", 0, 0, 0], ["Ac", "4e", 0.2319, 0.05, 0.7474], ["Np", "2d", 0.5, 0, 0.5], ["O", "4e", 0.1416, 0.191, 0.4398], ["O", "4e", 0.237, 0.7064, 0.4296], ["O", "4e", 0.3786, 0.0543, 0.2567]], "relaxed_in": "r²SCAN+U (U = 1 eV on Np)", "starting_structure": "a calculated one from the Alexandria database"}, "values": {"sites": {"Np": {"isomer_shift_mm_per_s": -11, "quadrupole_coupling_mm_per_s": null}}}, "ground_state": {"method": "r²SCAN+U", "program": "dft", "energy_above_hull_meV_per_atom": 31, "magnetic_order": "ferromagnetic", "kind_of_order_is_decided_in_this_method": false}, "notes_on_the_results": {"notes": ["At Np the calculation gives a quadrupole coupling eQVzz of +25.95 mm/s, from Vzz = +13.3 at 55° to its shortest bond (to O) and η = 0.91, with Vzz in 10²¹ V/m².", "No quadrupole coupling is given as a value, since the f shell may be partly filled, and this calculation can't be relied on for which of its orbitals are filled.", "No hyperfine field is given, since at Np it usually comes mostly from the 5f electrons' orbital moment, which needs spin–orbit coupling.", "The remaining notes are on the crystal's structure and ground state.", "The magnetic order is undecided, since the lowest states are too close to rank with confidence.", "The gap depends on the order: in r²SCAN+U and on the same k-points, another state, with opposed spins and no net moment, has a gap that is 0.10 eV wider.", "The electrons with a U may settle in several states, and this is the lowest that a search found in this cell."]}, "run_times": {"this_property": ["r²SCAN single point (20 atoms, 36 k-points, spin-polarised): 1.7 min on 4 vCPUs (Intel Xeon).", "r²SCAN single point (20 atoms, 120 k-points, spin-polarised): 72 s on 16 vCPUs (Intel Xeon).", "r²SCAN single point with electric field gradients (20 atoms, 120 k-points, spin-polarised, 800 eV cutoff): 2.6 min on 16 vCPUs (Intel Xeon).", "Together these used 68 vCPU-minutes."]}}